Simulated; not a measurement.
{"formula": "La2Cu2O5", "space_group": "C2/m", "property": "phonon spectrum", "method": {"name": "harmonic phonons by finite displacements in r²SCAN", "program": "The DFT code for the forces and phonopy 4.13 for the interpolation, with our own scripts for the force constants and sums", "known_error": "In our tests of r²SCAN on magnetic insulators, mostly with a U, the highest optical frequency at Γ, without any longitudinal shift, was typically 1% from the measured one and at worst 35% (17 crystals), and the entropy, which lacks the spins' part, up to 22% too low (4)."}, "notes": ["The force constants are from frozen waves at 8 distinct wavevectors, on a superlattice that is at least 8 Å across.", "Its magnetic state has less symmetry than its space group, as has any distortion that comes with it, which can split modes, and where it makes two kinds of one named point, the softer is listed.", "The LO–TO splitting is from Born charges and ε∞ found by perturbation theory with PBEsol+U, on the crystal as relaxed in PBEsol+U, with a U of 7 eV on Cu, so the longitudinal modes and the highest frequency are less sure than the rest.", "The optical frequencies at Γ are without the shift of the longitudinal modes.", "On a superlattice under 10 Å across the displacements may be off by 5% or more, since it has few of the long waves on which they rest.", "The sums over the modes are given whether or not the crystal survives to each temperature, and leave out anharmonicity, thermal expansion and the spins' part.", "An instability between the calculated wavevectors could be missed, as could a weak one to a uniform strain.", "The Debye temperature is that of a Debye spectrum with the same mean frequency, and can lie far from the usual one, which rests on the sound waves.", "The dispersion's lines are in the reciprocal axes of the conventional cell, and run from Γ up to the wave that doubles the primitive cell. A point with * is interpolated, which is least sure for the lowest branches, and can make a real mode imaginary. At ζ = 0 the longitudinal modes have their shift for that direction. On a superlattice under 10 Å across, a low mode with * can be off by half or more, as one was in our test of HfVGe. The moments make some equivalent directions unlike. Each line is only one of those, and its indices don't say which.", "Wavevectors q are in the reciprocal axes of the conventional cell.", "The remaining notes are on the crystal's structure and ground state.", "r²SCAN can choose the wrong magnetic order, or give one to a crystal that really has none."], "caution": "The crystal's structure or ground state is in some doubt; see the notes after the results.", "values": {"has_imaginary_modes": false, "highest_frequency_cm-1": 664, "optical_frequencies_at_gamma_cm-1": [86, 108, 130, 145, 159, 173, 175, 180, 200, 238, 272, 281, 284, 333, 342, 362, 366, 370, 403, 434, 448, 511, 575, 612], "highest_longitudinal_frequency_at_gamma_cm-1": 664, "frequencies_at_zone_boundary_cm-1": {"q = (1, 0, 0)": [45, 71, 78, 95, 113, 135, 148, 159, 161, 172, 174, 179, 239, 282, 304, 307, 326, 349, 352, 387, 390, 405, 424, 451, 557, 587, 630], "q = (1, 0, 1/2)": [56, 95, 113, 113, 126, 128, 130, 139, 164, 172, 190, 206, 244, 267, 280, 290, 321, 352, 372, 374, 414, 440, 444, 452, 528, 602, 617], "q = (0, 0, 1/2)": [82, 83, 102, 120, 124, 132, 132, 147, 161, 172, 177, 197, 231, 269, 281, 315, 344, 350, 363, 375, 416, 435, 455, 457, 541, 569, 624], "q = (1/2, 1/2, 0)": [95, 104, 110, 118, 137, 151, 155, 170, 190, 205, 210, 233, 236, 248, 257, 284, 292, 297, 302, 321, 361, 394, 449, 451, 551, 556, 610], "q = (1/2, 1/2, 1/2)": [95, 95, 101, 113, 139, 144, 153, 168, 192, 202, 224, 236, 251, 255, 268, 269, 310, 316, 331, 335, 355, 355, 455, 482, 558, 562, 606]}, "dispersion_cm-1": {"(ζ, 0, 0)": {"ζ = 0": [0, 0, 0, 86, 108, 144, 145, 159, 173, 175, 194, 201, 238, 281, 284, 310, 333, 362, 366, 370, 386, 404, 434, 448, 550, 575, 640], "ζ = 1/2*": [32, 40, 72, 90, 99, 142, 146, 160, 168, 173, 185, 189, 238, 282, 295, 309, 330, 354, 356, 383, 387, 405, 429, 450, 555, 580, 635], "ζ = 1": [45, 71, 78, 95, 113, 135, 148, 159, 161, 172, 174, 179, 239, 282, 304, 307, 326, 349, 352, 387, 390, 405, 424, 451, 557, 587, 630]}, "(0, ζ, 0)": {"ζ = 0": [0, 0, 0, 86, 108, 130, 145, 169, 173, 175, 180, 200, 238, 272, 284, 317, 333, 342, 362, 370, 403, 410, 434, 487, 511, 575, 612], "ζ = 1/2*": [87, 103, 112, 131, 134, 146, 157, 166, 192, 206, 208, 232, 238, 250, 255, 285, 292, 295, 303, 321, 361, 394, 445, 455, 548, 558, 610], "ζ = 1": [45, 71, 78, 95, 113, 135, 148, 159, 161, 172, 174, 179, 239, 282, 304, 307, 326, 349, 352, 387, 390, 405, 424, 451, 557, 587, 630]}, "(0, 0, ζ)": {"ζ = 0": [0, 0, 0, 86, 108, 140, 145, 159, 173, 175, 184, 213, 238, 281, 284, 333, 335, 362, 366, 368, 370, 434, 436, 448, 524, 575, 631], "ζ = 1/4*": [51, 52, 86, 107, 114, 136, 145, 148, 156, 173, 182, 202, 231, 281, 299, 306, 342, 356, 361, 374, 395, 434, 447, 452, 532, 573, 628], "ζ = 1/2": [82, 83, 102, 120, 124, 132, 132, 147, 161, 172, 177, 197, 231, 269, 281, 315, 344, 350, 363, 375, 416, 435, 455, 457, 541, 569, 624]}}, "density_of_states": {"bin_width_cm-1": 40, "percent_of_modes": [0, 3, 11, 13, 11, 8, 7, 10, 8, 6, 5, 6, 0, 4, 3, 4, 0]}, "mean_frequency_cm-1": 279, "mean_frequency_by_element_cm-1": {"La": 136, "Cu": 213, "O": 363}, "debye_temperature_of_the_mean_frequency_K": 536, "widest_gap_cm-1": 24, "branch_groups": [{"branches": 24, "range_cm-1": [0, 487], "kinetic_energy_percent": {"O": 51, "La": 25, "Cu": 24}}, {"branches": 3, "range_cm-1": [511, 664], "kinetic_energy_percent": {"O": 89, "Cu": 11}}], "zero_point_energy_meV_per_atom": 51.9, "vibrational_free_energy_meV_per_atom": {"50 K": 52, "100 K": 50, "200 K": 38, "298 K": 17, "600 K": -84, "1000 K": -276}, "vibrational_entropy_J_per_K_mol_atoms": {"50 K": 1.6, "100 K": 6.3, "200 K": 16.1, "298 K": 23.8, "600 K": 39.7, "1000 K": 52.0}, "isochoric_heat_capacity_J_per_K_mol_atoms": {"50 K": 3.8, "100 K": 10.2, "200 K": 17.8, "298 K": 21.0, "600 K": 23.8, "1000 K": 24.5}, "isochoric_specific_heat_at_298_K_J_per_g_K": 0.389, "mean_on_site_force_constant_N_per_m": {"La": 182, "Cu": 220, "O": 141}, "rms_displacement_along_one_axis_at_298_K_Å": {"La": 0.072, "Cu": 0.074, "O": 0.09}, "rms_displacement_along_one_axis_at_0_K_Å": {"La": 0.033, "Cu": 0.04, "O": 0.059}, "rms_displacement_by_axis_at_298_K_Å": {"La": {"a": 0.072, "b": 0.067, "c": 0.077}, "Cu": {"a": 0.071, "b": 0.069, "c": 0.072}, "O": {"a": 0.086, "b": 0.081, "c": 0.09}}}, "structure": {"cell": {"a": 13.105, "b": 4.032, "c": 5.105, "beta": 110.34}, "sites": [["La", "4i", 0.3811, 0, 0.6791], ["Cu", "4i", 0.0955, 0, 0.7923], ["O", "2a", 0, 0, 0], ["O", "4i", 0.185, 0, 0.5765], ["O", "4i", 0.4123, 0, 0.2077]], "relaxed_in": "r²SCAN", "starting_structure": "a calculated one from the Alexandria database"}, "ground_state": {"method": "r²SCAN", "program": "dft", "energy_above_hull_meV_per_atom": 26, "magnetic_order": "antiferromagnetic"}, "notes_on_the_results": {"notes": ["The zone's boundary is listed only where a wave doubles the cell. The softest mode there has 61% of its kinetic energy on La, 25% on Cu and 14% on O, and moves the atoms mostly along c.", "The forces are those of its calculated antiferromagnetic order at 0 K.", "The remaining notes are on the crystal's structure and ground state.", "Another structure of this formula, a measured one (COD 2005541) in space group Pbam, lies 10 meV per atom below the crystal.", "Without a U, the gap in r²SCAN of a compound with moments on an open d shell can be several times too narrow."]}, "run_times": {"this_property": ["r²SCAN single point, 136 runs (spin-polarised): from 28 s (18 atoms, 240 k-points) to 2.4 min (36 atoms, 120 k-points) on 16 vCPUs, summing to 2.6 h.", "PBEsol+U single point, 4 runs (18 atoms, spin-polarised): from 9 s (24 k-points, light settings) to 24 s (48 k-points) on 4 vCPUs (AMD EPYC), summing to 68 s.", "PBEsol+U single point (18 atoms, 160 k-points, spin-polarised): 14 s on 16 vCPUs (AMD EPYC).", "PBEsol+U search for the lowest filling of the orbitals, 2 runs (18 atoms, spin-polarised, light settings): 8 s (18 k-points) and 12 s (12 k-points) on 4 vCPUs (AMD EPYC).", "PBEsol+U relaxation (18 atoms, 48 k-points, spin-polarised, 6 steps): 19 s on 16 vCPUs (AMD EPYC).", "PBEsol+U single point with band energies, 4 runs (18 atoms, 160 k-points, spin-polarised): from 20 s (bands at 15 k-points) to 49 s (bands at 155 k-points) on 16 vCPUs (AMD EPYC), summing to 2.0 min.", "PBEsol+U DFPT permittivity and Born charges with their ground state (18 atoms, 100 k-points, further k-points of its own for the field's response, spin-polarised): 87 s on 16 vCPUs (AMD EPYC).", "phonopy, phonon spectrum and thermal properties from given force constants (9 atoms): 6 s on 4 vCPUs (AMD EPYC).", "phonopy, phonon density of states from given force constants (9 atoms): 3 s on 4 vCPUs (AMD EPYC).", "phonopy, phonon dispersion from given force constants (9 atoms): 2 s on 4 vCPUs (AMD EPYC).", "Together these used 43 vCPU-hours."]}}